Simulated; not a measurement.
{"formula": "Ba6Pt2NBr3", "space_group": "C2/m", "property": "relaxed structure and formation energy", "method": {"name": "r²SCAN+rVV10", "program": "our DFT code"}, "notes": ["A learned potential took the relaxation's first steps, and DFT finished it. No distortion of lower symmetry was looked for, except any that an order of spins or orbitals brings, so the crystal may be unstable against one.", "The hull is built from a list of measured and predicted phases of these elements, in the same method. Most of those were relaxed by a learned potential and then loosely by DFT, which in a few left the potential's cell as it was.", "In our tests the cohesive energies of 22 transition metals missed by 0.4 eV per atom on average, and a compound carries its elements' errors in proportion.", "The states at the Fermi level are averaged over about 0.1 eV.", "A label such as Ba1 counts that element's sites, in the structure's order.", "The formation energy is relative to bcc Ba, fcc Pt, N₂ molecules and solid Br₂.", "Our list of phases has no other structure of this formula, so none was compared."], "values": {"formation_energy_eV_per_atom": -1.433, "energy_above_hull_meV_per_atom": 31, "cohesive_energy_eV_per_atom": 4.34, "band_gap_eV": 0.0, "states_at_fermi_level_per_eV_per_atom": 0.44, "unenhanced_sommerfeld_coefficient_mJ_per_K2_per_mol_of_atoms": 1.04, "density_g_per_cm3": 6.16, "volume_Å3_per_atom": 33.0, "magnetic_order": "none", "formation_energy_with_spin_orbit_eV_per_atom": -1.408, "band_gap_with_spin_orbit_eV": 0.0, "states_at_fermi_level_with_spin_orbit_per_eV_per_atom": 0.48, "dimensions_of_bonding": 3, "is_polar": false, "nearest_neighbours_Å": {"Ba–N": 2.79, "Ba–Pt": 3.09, "Ba–Br": 3.39}, "neighbours": {"Ba1": "1 N at 2.80 Å, 2 Pt at 3.11 Å and 3 Br (2 at 3.43 and 1 at 3.64 Å)", "Ba2": "1 N at 2.79 Å, 2 Pt at 3.09 and 3.11 Å and 3 Br (1 at 3.39, 1 at 3.40 and 1 at 3.59 Å)", "Pt": "6 Ba (2 at 3.09 and 4 at 3.11 Å) [octahedron, angles 78 to 96°]", "N": "6 Ba (4 at 2.79 and 2 at 2.80 Å) [NBa₆ octahedron]", "Br1": "6 Ba (4 at 3.39 and 2 at 3.64 Å) [BrBa₆ octahedron, angles 72 to 108°]", "Br2": "6 Ba (2 at 3.40, 2 at 3.43 and 2 at 3.59 Å) [BrBa₆ octahedron, angles 71 to 104°]"}, "shortest_distances_of_other_pairs_Å": {"Ba–Ba": 3.94}, "lowest_mixture_of_other_formulas": [{"formula": "Ba2PtBr", "space_group": "R-3m", "share_of_atoms": 0.667, "formation_energy_eV_per_atom": -1.45, "structure_is_from": "Alexandria"}, {"formula": "Ba2NBr", "space_group": "R-3m", "share_of_atoms": 0.333, "formation_energy_eV_per_atom": -1.494, "structure_is_from": "the Materials Project"}], "energy_above_that_mixture_meV_per_atom": 31}, "structure": {"cell": {"a": 7.59, "b": 13.147, "c": 8.329, "beta": 107.68}, "sites": [["Ba", "4i", 0.2329, 0, 0.7961], ["Ba", "8j", 0.2189, 0.1509, 0.201], ["Pt", "4g", 0, 0.3342, 0], ["N", "2a", 0, 0, 0], ["Br", "2d", 0, 0.5, 0.5], ["Br", "4h", 0, 0.1731, 0.5]], "relaxed_in": "r²SCAN+rVV10", "before_relaxation": {"source": "a calculated one from the Alexandria database", "space_group": "C2/m", "cell": {"a": 7.776, "b": 13.464, "c": 8.504, "beta": 107.83}, "sites": [["Ba", "4i", 0.2348, 0, 0.7997], ["Ba", "8j", 0.2183, 0.1512, 0.2001], ["Pt", "4g", 0, 0.3335, 0], ["N", "2a", 0, 0, 0], ["Br", "2d", 0, 0.5, 0.5], ["Br", "4h", 0, 0.1681, 0.5]]}}, "notes_on_the_results": {"notes": ["The values with spin–orbit coupling rest on a further run, with no atom moved. All the others leave it out. In our tests on six compounds, our DFT code and VASP differed by 0.01 eV per atom on average in the coupling's effect on the formation energy. The coupling's change in the states at the Fermi level is only rough, above all near a band's edge, since its tetrahedra aren't corrected for the bands' curvature. The states vary steeply with energy near the Fermi level, so their average can be far from the density at that level itself.", "Through its 1 N and 3 Br, each Ba shares edges with 5 Ba, and corners with 10 Ba (Ba–N/Br–Ba 82 to 180°). That count leaves out Pt.", "No moments survive from a start with parallel spins."], "on_the_method": {"known_error": "On compounds with a large volume per atom in our tests, it missed measured formation enthalpies by 0.06 eV per atom and volumes by 1.7% on average. Its competing phases and elements may have used any of our builds. Put on one zero, their energies agreed within 0.13 meV per atom in nine of ten, but about one magnetic run in fifty ended in another state."}}, "run_times": {"relaxation_and_ground_state": ["The learned potential PET-MAD, first guess at the structure, which DFT may not use (12 atoms): 13 s on 4 vCPUs (Intel Xeon).", "Our DFT code, r²SCAN+rVV10 single point (12 atoms, 3×3×3 k-mesh, spin-polarised): 48 s on 4 vCPUs (Intel Xeon).", "Our DFT code, r²SCAN+rVV10 single point, 3 runs (12 atoms): from 9 s (100 k-points, light settings) to 17 s (100 k-points, spin-polarised, light settings) on 16 vCPUs (Intel Xeon), summing to 42 s.", "Our DFT code, r²SCAN+rVV10 relaxation (12 atoms, 100 k-points, 5 steps): 22 s on 16 vCPUs (Intel Xeon).", "Our DFT code, r²SCAN+rVV10 single point with band energies (12 atoms, 120 k-points, bands at 196 k-points): 37 s on 16 vCPUs (Intel Xeon).", "Our DFT code, r²SCAN+rVV10 single point with density of states (12 atoms, 48 k-points, 384-point k-mesh for the density of states): 14 s on 16 vCPUs (Intel Xeon).", "Our DFT code, r²SCAN+rVV10+SOC single point with density of states (12 atoms, 48 k-points, 384-point k-mesh for the density of states): 58 s on 16 vCPUs (Intel Xeon).", "Together these used 50 vCPU-minutes."]}}